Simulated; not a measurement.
{"formula": "La3Co2B2N3", "space_group": "I4/mmm", "property": "surface energy and work function", "of": {"face": "(1 0 1)", "termination": "half a plane of N, with La at 0.48 Å and Co at 0.92 Å beneath it as cut"}, "method": {"name": "r²SCAN on a slab", "program": "dft", "known_error": "In our r²SCAN tests, work functions were 0.2 eV too low on average and up to 0.7 (37 faces of 16 crystals), and five elements' mean surface energies within 21% of measurement; compounds' are untested."}, "notes": ["The slab has no spin, so any moment that Co would take up at the face is left out.", "The surface stress is rough: in our test on one face of a metal, it went from 0.8 to 1.9 N/m with the mesh and the thickness.", "The cut leaves half of one plane on each side, and a face that ends in a whole plane can have very different values.", "The cut breaks 18.4 La–La (3.72 to 3.74 Å), 18.4 La–N (2.63 to 2.66 Å), 5.3 Co–B (2.11 Å), 5.3 Co–Co (2.63 Å) and 5.3 La–Co (3.00 Å) bonds per nm², besides 10.5 La–B (2.97 Å) contacts, for the two new faces together.", "The slab is bare and stoichiometric. A learned potential (PET-OMat) chose its cut and starting positions, from which r²SCAN relaxed it. A reconstruction may have been missed, and no other thickness was tried.", "The remaining notes are on the crystal's structure and ground state.", "r²SCAN puts the magnetic metals Cr, Fe and Co too low in energy beside many of their compounds, so this crystal's energy above the hull may be too high."], "structure": {"cell": {"a": 3.725, "c": 20.061}, "sites": [["La", "2a", 0, 0, 0], ["La", "4e", 0, 0, 0.3674], ["Co", "4d", 0, 0.5, 0.25], ["B", "4e", 0, 0, 0.2011], ["N", "2b", 0, 0, 0.5], ["N", "4e", 0, 0, 0.1271]], "relaxed_in": "r²SCAN", "starting_structure": "a calculated one from the Alexandria database", "slab": {"atoms": 60, "thickness_A": 11.0, "surface_cell": {"a": 7.45, "b": 10.37, "gamma": 100.3}}}, "values": {"surface_energy_J_per_m2": 1.75, "work_function_eV": 2.78, "tensile_surface_stress_averaged_over_directions_N_per_m": -0.8, "outer_atoms_move_out_from_slab_middle_A": {"N": -0.45}}, "ground_state": {"method": "r²SCAN", "program": "dft", "energy_above_hull_meV_per_atom": 23, "magnetic_order": "none"}, "notes_on_the_results": {"notes": ["Another cut of this face gives 1.86 J/m², as the mean of its two sides."]}, "run_times": {"this_property": ["The learned potential PET-OMat, first guess at the structure, which DFT may not use (10 atoms): 10 s on 4 vCPUs (Intel Xeon).", "The learned potential PET-OMat, screening and relaxations of candidate slabs, 3 runs (at most 112 atoms): from 2.0 min (1 face) to 6.0 min (13 faces) on 16 vCPUs (AMD EPYC), summing to 10 min.", "r²SCAN relaxation in a fixed cell, 5 runs (cell with vacuum): from 22 s (20 atoms, 100 k-points, 5 steps) to 3.6 min (60 atoms, 20 k-points, 5 steps) on 16 vCPUs (Intel Xeon), summing to 10 min.", "r²SCAN single point, 10 runs: from 29 s (20 atoms, 225 k-points, cell with vacuum) to 3.8 min (80 atoms, 33 k-points, cell with vacuum) on 16 vCPUs (Intel Xeon), summing to 16 min.", "Together these used 9.8 vCPU-hours.", "These runs were for 5 cuts of its faces together."]}}